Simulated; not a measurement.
{"formula": "Li2ScInS4", "space_group": "P2/m", "property": "band gap", "method": {"name": "HSE06, without phonons or spin–orbit coupling, but for the values that name the coupling", "program": "dft", "known_error": "In our tests on 150 semiconductors to which it gave 1 to 4 eV, HSE06 missed the measured gap by 0.3 eV on average, and was up to about 1 eV too narrow in ionic ones."}, "notes": ["Coordinates of k are in the reciprocal axes of the conventional cell."], "structure": {"cell": {"a": 6.454, "b": 3.719, "c": 6.512, "beta": 109.51}, "sites": [["Li", "1a", 0, 0, 0], ["Li", "1e", 0.5, 0.5, 0], ["Sc", "1f", 0, 0.5, 0.5], ["In", "1g", 0.5, 0, 0.5], ["S", "2m", 0.2409, 0, 0.7419], ["S", "2n", 0.2515, 0.5, 0.2583]], "relaxed_in": "r²SCAN", "starting_structure": "a calculated one from the Alexandria database"}, "values": {"band_gap_eV": 2.28, "gap_type": "indirect", "valence_top_at": "zone-boundary point k = (0.5, 0, 0)", "conduction_bottom_at": "zone-boundary point k = (0.5, 0.5, −0.5)", "least_direct_gap_eV": 2.52, "least_direct_gap_at": "zone-boundary point k = (0.5, 0.5, −0.5)", "band_gap_with_spin_orbit_eV": 2.27}, "ground_state": {"method": "r²SCAN", "program": "dft", "energy_above_hull_meV_per_atom": 38, "band_gap_eV": 1.74, "magnetic_order": "none"}, "notes_on_the_results": {"notes": ["The gap with spin–orbit coupling is HSE06's, less the 0.01 eV that the coupling takes from the gap in r²SCAN on this structure."]}, "run_times": {"this_property": ["HSE06 single point with band energies (8 atoms, 54 k-points, bands at 8 k-points): 9 s on 16 vCPUs (Intel Xeon).", "r²SCAN+SOC single point with band energies (8 atoms, 54 k-points, with a search for the band edges over many further k-points): 6 s on 16 vCPUs (Intel Xeon).", "Together these used 4.0 vCPU-minutes.", "Of these, the runs added for a study of the band edges with spin–orbit coupling (methods run: r²SCAN+SOC) used 96 vCPU-seconds.", "A calculation may also rest on runs that weren't added for it."]}}